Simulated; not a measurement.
{"formula": "CuInSe2", "space_group": "I-42d", "property": "Seebeck coefficient against doping and temperature", "of": {"carriers": "electrons"}, "method": {"name": "Boltzmann equation at a constant relaxation time, on r²SCAN's bands with spin–orbit coupling", "program": "The DFT code and BoltzTraP2 26.3.1", "known_error": "In our tests on six undoped semimetals at 300 K, it had the wrong sign in four, and missed the measured coefficients by 9 to 177 μV/K. In our tests on 18 doped crystals with gaps under 1 eV in r²SCAN, it missed 76 measured coefficients by 24 μV/K in the median, and nine in ten by under 100."}, "notes": ["BoltzTraP2 interpolated the bands from 146 k-points that symmetry leaves distinct, and misses further points near the edges by about 2 meV.", "The undoped values hang on the gap, and the coefficient above all on the assumption that electrons and holes have the same relaxation time.", "Each mass is that of one parabolic band with as many electrons and the same conductivity or Seebeck coefficient. Those are of the electrons alone, and count the undoped crystal's own among them.", "The values without an axis are for grains of all orientations side by side.", "While one sign of carrier conducts, the coefficient depends on how the relaxation time changes with energy, and not on its length. The second set of values has scattering in proportion to the density of states, which in doped crystals missed measurements by more, nearly always falling short, and sometimes had the wrong sign.", "Doping only moves the Fermi level in the static crystal's bands, which is crude at 10²¹ per cm³. Phonon drag and polarons are left out, and whether the crystal can be so doped or so heated isn't calculated.", "The remaining notes are on the crystal's structure and ground state.", "r²SCAN puts Cu's and Ag's filled d levels too high, so such a compound's gap is typically 0.6 to 1.1 eV too narrow, and can close."], "caution": "Some of these results are doubtful; see the notes after them.", "structure": {"cell": {"a": 5.803, "c": 11.672}, "sites": [["Cu", "4a", 0, 0, 0], ["In", "4b", 0, 0, 0.5], ["Se", "8d", 0.2203, 0.25, 0.125]], "relaxed_in": "r²SCAN", "starting_structure": "a measured one from the Crystallography Open Database"}, "values": {"net_doping_per_cm3": [1e+18, 1e+19, 1e+20, 1e+21], "seebeck_coefficient_microvolt_per_K": {"300 K": [-74, -49, null, null], "600 K": [-73, -87, null, null], "900 K": [-62, -83, null, null]}, "seebeck_coefficient_with_scattering_by_density_of_states_microvolt_per_K": {"300 K": [10, -4, null, null], "600 K": [-2, -2, null, null], "900 K": [-10, -6, null, null]}, "seebeck_coefficient_by_axis_microvolt_per_K": {"a": {"300 K": [-75, -49, null, null], "600 K": [-75, -88, null, null], "900 K": [-65, -85, null, null]}, "c": {"300 K": [-72, -49, null, null], "600 K": [-69, -86, null, null], "900 K": [-55, -79, null, null]}}, "conductivity_over_relaxation_time_1e18_per_ohm_m_s": {"300 K": [0.62, 2.6, null, null], "600 K": [1.4, 2.5, null, null], "900 K": [2.7, 3.3, null, null]}, "conductivity_over_relaxation_time_by_axis_1e18_per_ohm_m_s": {"a": {"300 K": [0.64, 2.6, null, null], "600 K": [1.4, 2.6, null, null], "900 K": [2.8, 3.4, null, null]}, "c": {"300 K": [0.58, 2.4, null, null], "600 K": [1.3, 2.3, null, null], "900 K": [2.6, 3.1, null, null]}}, "undoped_seebeck_coefficient_microvolt_per_K": {"300 K": -64, "600 K": -66, "900 K": -58}, "undoped_seebeck_coefficient_with_scattering_by_density_of_states_microvolt_per_K": {"300 K": -5, "600 K": -3, "900 K": -10}, "undoped_seebeck_coefficient_by_axis_microvolt_per_K": {"a": {"300 K": -66, "600 K": -68, "900 K": -61}, "c": {"300 K": -60, "600 K": -61, "900 K": -51}}, "undoped_conductivity_over_relaxation_time_1e18_per_ohm_m_s": {"300 K": 0.45, "600 K": 1.3, "900 K": 2.7}, "undoped_conductivity_over_relaxation_time_by_axis_1e18_per_ohm_m_s": {"a": {"300 K": 0.47, "600 K": 1.4, "900 K": 2.8}, "c": {"300 K": 0.43, "600 K": 1.2, "900 K": 2.5}}, "undoped_carriers_of_each_sign_per_cm3": {"300 K": 7e+17, "600 K": 3.9e+18, "900 K": 1.1e+19}, "fermi_level_above_the_conduction_band_bottom_eV": {"300 K": [0.13, 0.29, null, null], "600 K": [0.19, 0.28, null, null], "900 K": [0.25, 0.3, null, null]}, "conductivity_mass_in_electron_masses": {"300 K": [0.056, 0.11, null, null], "600 K": [0.094, 0.12, null, null], "900 K": [0.13, 0.14, null, null]}, "seebeck_mass_in_electron_masses": {"300 K": [0.033, 0.077, null, null], "600 K": [0.061, 0.079, null, null], "900 K": [0.086, 0.093, null, null]}, "highest_power_factor_over_relaxation_time_1e10_W_per_m_K2_s": {"300 K": 0.62, "600 K": 2.1, "900 K": 4.3}, "doping_at_that_power_factor_per_cm3": {"300 K": 1e+19, "600 K": 2e+19, "900 K": 5e+19}, "seebeck_coefficient_at_that_power_factor_microvolt_per_K": {"300 K": -50, "600 K": -69, "900 K": -77}, "gap_of_these_bands_eV": 0.0}, "ground_state": {"method": "r²SCAN", "program": "dft", "energy_above_hull_meV_per_atom": 0, "magnetic_order": "none"}, "notes_on_the_results": {"notes": ["The undoped crystal's own electrons and holes change the coefficient by 10 μV/K or more up to 10¹⁸ per cm³ at 300 K, up to 10¹⁸ at 600 K and up to 10¹⁹ at 900 K, and the second set's often at heavier doping and lower temperature too. Those values hang on the gap, and on giving electrons and holes the same relaxation time. r²SCAN can close a real gap.", "The bands have next to no gap or overlap, against a gap or overlap of under 0.05 eV without spin–orbit coupling. A narrow gap or an overlap can change much with the method, and these results with it.", "Within 0.3 eV of their bottom, the conduction bands have minima at Γ (one valley).", "If the real crystal has a gap, even HSE06 may leave it too narrow or closed, since the structure was relaxed without one, which can move the bonds that set it.", "A null Seebeck coefficient at one doping is where the Fermi level would lie over 0.5 eV beyond the gap, which wasn't calculated.", "The highest power factor is sought among the dopings of 10¹⁷ to 10²¹ per cm³ that give the coefficient the carriers' own sign, and leave the Fermi level within 0.5 eV of the gap. At 900 K it is still rising at one of those limits. At 300, 600 and 900 K its coefficient is under 100 μV/K in size, so the carriers' own conduction of heat would leave a poor thermoelectric."]}, "run_times": {"this_property": ["r²SCAN+SOC single point with band energies, 4 runs (8 atoms, 245 k-points): from 60 s (bands at 27 k-points) to 70 s (bands at 87 k-points) on 16 vCPUs, summing to 4.3 min.", "BoltzTraP2, band interpolation and Boltzmann transport (8 atoms, 12 bands, 146 irreducible k-points): 10 s on 4 vCPUs (AMD EPYC).", "BoltzTraP2, band interpolation and search for valleys (8 atoms, 12 bands, 146 irreducible k-points): 9 s on 4 vCPUs (AMD EPYC).", "Together these used 70 vCPU-minutes."]}}